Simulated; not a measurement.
{"formula": "BaAu2SnS4", "space_group": "C222_1", "property": "point defect", "of": {"defect": "Cr on Sn's site"}, "method": {"name": "HSE06 supercell at one k-point, with the atoms held where r²SCAN+rVV10 left them after a search in PBEsol, and corrected for its size", "program": "VASP 6.6.1, with our DFT code for the band gap and the permittivities, and pydefect 0.10.1 for the correction", "known_error": "Twelve levels of V to Ni in five semiconductors, none an oxide or halide, lay 0.2 eV too near the valence band on average and up to 0.75."}, "notes": ["Charges from +2 to −2 were calculated, in a supercell of 48 atoms whose images lie 11.0 Å apart. There, at one mean-value k-point, away from Γ, VASP relaxed 29 defect structures with PBEsol, and then, with r²SCAN+rVV10, the best at each charge that the defect held. A relaxation stops, often at its first step in the second functional, once it is predicted to gain under 4 meV more in the first or 8 meV in the second, and that gain is counted. One that runs out of steps may have up to 50 meV left. The size correction (after Kumagai and Oba) uses a static permittivity of 9.9 to 13.0 by axis.", "Only the nearest neighbours are listed, so longer bonds may be left out."], "caution": "The crystal's structure or ground state is in some doubt; see the notes after the results.", "structure": {"cell": {"a": 6.709, "b": 10.991, "c": 10.955}, "sites": [["Ba", "4b", 0, 0.2201, 0.25], ["Au", "8c", 0.003, 0.0932, 0.5971], ["Sn", "4a", 0.499, 0, 0], ["S", "8c", 0.2152, 0.3222, 0.0055], ["S", "8c", 0.2137, 0.4885, 0.3202]], "relaxed_in": "r²SCAN+rVV10", "starting_structure": "a calculated one from the Open Quantum Materials Database"}, "values": {"host_band_gap_eV": 1.48, "stable_charges": [0, -1, -2], "further_charges_may_be_stable": true, "transition_levels": [{"charges": "0/-1", "above_valence_band_eV": 0.44, "below_conduction_band_eV": 1.04}, {"charges": "-1/-2", "above_valence_band_eV": 1.46, "below_conduction_band_eV": 0.02}]}, "ground_state": {"method": "r²SCAN+rVV10", "program": "our DFT code", "energy_above_hull_meV_per_atom": 0, "magnetic_order": "none"}, "notes_on_the_results": {"notes": ["VASP then ran HSE06 on four of the defect's structures and on the perfect cell, with the atoms held. Those are the states that were stable in r²SCAN or might become so, with any other spin that lay lowest in PBEsol but that neither of the two could hold, and the hybrid hasn't tested any other charge. The valence-band top is the perfect cell's highest level, moved by r²SCAN's step from its k-point to the true top, and the gap of 1.5 eV is HSE06's by our DFT code. These values leave out spin–orbit coupling, which narrows the ground state's gap by 0.08 eV.", "As the Fermi level rises through the gap, the defect's charge goes from 0 to −1, then −2. (0/−1) lies 0.44 eV above the valence-band top and 1.04 eV below the conduction-band bottom. (−1/−2) lies 1.46 eV above the valence-band top and 0.02 eV below the conduction-band bottom. No positive state was found to be stable in the gap.", "Counting from the valence-band top, the study from r²SCAN+rVV10's energies, in the same gap, has (0/−1) at 0.79 eV.", "At a charge of 0, with two unpaired electrons and 83% of the atoms' spin on one Cr, it has 4 S at 2.23 Å, where Sn had 4 S at 2.44 Å. At a charge of −1, with three unpaired electrons and 89% of the atoms' spin on one Cr, it has 4 S at 2.30 Å, where Sn had 4 S at 2.44 Å. At a charge of −2, with four unpaired electrons and 94% of the atoms' spin on one Cr, it has 4 S at 2.37 Å, where Sn had 4 S at 2.44 Å.", "Where Cr has a partly filled d or f shell, its levels are less sure, since its structures and spins come from semilocal functionals, and a hybrid too can misplace such a shell. At a charge of +2 a state with two unpaired electrons lay lowest in PBEsol, but had some of its charge in a band. So the one that was kept, with no unpaired electrons, may be an excited state, and that charge more stable than it seems. That near the conduction-band bottom, and at so high a charge, (−1/−2) may not lie in the gap at all, given the error of the correction for the cell's size.", "These further numbers aren't settled. A state at a charge of +2 isn't counted, since a carrier is held only weakly or loosely, and a distortion that wasn't calculated might trap it. If it is counted, then by HSE06's own states, at +2, 0, −1 and −2, the uncounted state at a charge of +2 misses being stable by 0.77 eV. The energy of so spread a hole depends on the cell. At its one k-point, the perfect crystal's highest filled level lies 0.30 eV below the valence-band top, and the hole gains up to 0.11 eV by exchange with itself.", "The remaining notes are on the crystal's structure and ground state.", "At its size, the gap in r²SCAN+rVV10 is typically 20 to 40% too narrow, by our tests, and can be under half the real one."]}, "run_times": {"this_property": ["Our DFT code, r²SCAN single point, 2 runs (16 atoms): 16 s (32 k-points) and 35 s (108 k-points) on 4 vCPUs (AMD EPYC).", "Our DFT code, r²SCAN single point with band energies (16 atoms, 32 k-points, bands at 54 k-points): 18 s on 16 vCPUs (AMD EPYC).", "Our DFT code, r²SCAN single point with band energies, 2 runs (16 atoms): 30 s (63 k-points, bands at 4 k-points) and 47 s (32 k-points, bands at 8 k-points) on 4 vCPUs.", "Our DFT code, HSE06 single point with band energies (16 atoms, 63 k-points, bands at 1 k-point): 1.9 min on 32 vCPUs (AMD EPYC).", "Our DFT code, r²SCAN DFPT Γ-point phonons, permittivity and Born charges with their ground state (16 atoms, 75 k-points, further k-points of its own for the field's response): 2.8 min on 16 vCPUs (AMD EPYC).", "pydefect, finite-size charge corrections, 30 runs: 2 to 4 s each on 4 vCPUs, summing to 73 s.", "Its runs, timed or not, include those on the perfect crystal, and the semilocal search for the defect's structures."]}}